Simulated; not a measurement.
{"title": "Diffusion of Pd through Ti, as an interstitial", "series": ["Guests in Ti, between the sites", "Pd in elemental metals, between the sites"], "method": "Plane-wave PAW DFT in our DFT code, in a neutral periodic cell of the ideal crystal, of fixed size, at 0 K, with no zero-point energy or spin–orbit coupling. The learned potential PET-OMat-S 1.0 proposed starting structures, and gives none of the values. r²SCAN relaxed them with quicker settings: a 2×2×2 k-mesh, a smearing of 0.2 eV, coarser grids, larger cores for a host's late metals, and plane waves that fade out around 390 eV. r²SCAN's energies are single points at those structures, on a 6×6×5 mesh (interpolated from a coarser one) with that cutoff at 390 eV and a search for lower electronic and magnetic states, and are extrapolated from a smearing of 0.1 eV to none. PBEsol, RPBE and optB86b-vdW gave single points on the coarse mesh, with spin only where r²SCAN has moments and with those structures stretched to each one's own lattice, and take r²SCAN's correction for the mesh.", "search": "The potential found 9 forms and tried 46 paths between them. r²SCAN then made 19 relaxations, screened the saddles that could matter by single points, and made 11 climbing-image elastic bands, from bent starts. No saddle's vibrations were calculated. The search lets the guest push out a host atom that stays near, but adds no other defect to the ideal crystal. This is diffusion through the perfect lattice, while in a real film grain boundaries are often much faster.", "definitions": "The migration barrier is the highest saddle of the lowest path found on which the guest can travel without end, over the defect's lowest form. The highest saddle over the guest's own element is the solution energy plus the barrier. The guest comes from face-centred cubic Pd. A relaxation volume is by how much the defect would swell the crystal at a fixed shape (which the bulk modulus also assumes), and directions are on the conventional cell's three axes.", "known_errors": "Against measurements, the main method's activation energies, by the lower of both routes, were 24% off on average (0.28 eV, and at worst 56% too low, for Ni in Zr) for 5 fast diffusers in Ti and Zr. Differences between guests in one host were off by 0.26 eV, which is 26% of their mean size, and 6 of the 6 over 0.3 eV had the right sign. That misses our mark for the values. The barrier wasn't checked apart from the other terms. In tests, a final mesh 1.6 times as dense moved 9 barriers by 0.01 eV on average (0.4% of their size, and 0.03 eV at most), and 21 vacancies' formation energies by 0.03 eV on average (1.4% of their size, and 0.13 eV at most). Cells of twice the size moved 14 barriers by 0.09 eV on average (3.0% of their size, and 0.39 eV at most), and 12 vacancies' formation energies by 0.07 eV on average (2.3% of their size, and 0.29 eV at most). VASP in our DFT code's place moved 7 barriers by 0.01 eV on average (0.3% of their size, and 0.02 eV at most), and 4 vacancies' formation energies by 0.01 eV on average (0.3% of their size, and 0.02 eV at most). The search can miss a lower path or form. Of 53 routes that a test searched again, twice as hard and with other potentials, 4 ended with a saddle or a resting form over 0.1 eV lower, and 2 with one that much higher, by up to 23% of the barrier. ", "doubts": ["Some of these results are doubtful; see the notes after them."], "host": {"name": "Ti", "structure": "hexagonal close-packed", "space_group": "P6_3/mmc (194)", "r²SCAN lattice constants, Å": [2.936, 2.936, 4.639], "r²SCAN bulk modulus, GPa": 117, "supercell": "96 sites, at least 11.74 Å from their images"}, "values": {"migration barrier, eV": {"r²SCAN": 0.38, "PBEsol": 0.4, "RPBE": 0.33, "optB86b-vdW": 0.38}, "solution energy, eV": {"r²SCAN": 1.2, "PBEsol": 1.15, "RPBE": 1.33, "optB86b-vdW": 1.18}, "highest saddle over the guest's own element, eV": {"r²SCAN": 1.58, "PBEsol": 1.55, "RPBE": 1.65, "optB86b-vdW": 1.56}, "highest saddle over the guest on a host's site, eV": {"r²SCAN": 2.42, "PBEsol": 2.46, "RPBE": 2.49, "optB86b-vdW": 2.47}, "directions": "That barrier is for travel within the (0 0 1) plane or any equivalent.", "migration barrier in all three dimensions (an upper bound), eV": {"r²SCAN": 0.46, "PBEsol": 0.4, "RPBE": 0.35, "optB86b-vdW": 0.38}, "agreement": "r²SCAN, PBEsol, RPBE and optB86b-vdW put the migration barrier from 0.33 to 0.40 eV, a spread of 18% of r²SCAN's value."}, "rates": {"about": "Each is log₁₀ of a rate in s⁻¹, as ν exp(−E/kT) with that functional's energy. ν is 1.7 THz, the frequency in a sine-shaped well of the limiting hop's r²SCAN height, length and mass. That leaves out the entropy and the number of equivalent hops, which can add two or more decades, and an error of 0.1 eV is 0.75 decades at 400 °C.", "one interstitial's passages over the highest saddle": {"100 °C": {"r²SCAN": 7.1, "PBEsol": 6.8, "RPBE": 7.8, "optB86b-vdW": 7.0}, "400 °C": {"r²SCAN": 9.4, "PBEsol": 9.2, "RPBE": 9.8, "optB86b-vdW": 9.4}, "800 °C": {"r²SCAN": 10.4, "PBEsol": 10.3, "RPBE": 10.7, "optB86b-vdW": 10.4}}}, "the lowest form, in r²SCAN": {"form": "The guest lies off the sites, 0.84 Å from the nearest. Empty or shared site: Ti (0.8 Å from the guest). An atom of Ti (2.3 Å from the guest) lies off the sites, 2.11 Å from an atom of Ti.", "guest's nearest atoms' distances, Å": {"Ti": [2.35, 2.41, 2.59, 2.68, 2.68, 2.76, 2.98, 2.99]}, "guest's moment, μB": 0.0, "relaxation volume, Å³": 16.9, "atoms around the guest (x y z from it, Å)": "Ti -0.67 -2.25 0.00; Ti 1.09 2.15 0.00; Ti 2.52 -0.61 0.00; Ti -0.60 1.07 -2.38; Ti -0.60 1.07 2.38; Ti -2.02 1.88 0.00; Ti 0.97 -1.54 -2.36; Ti 0.97 -1.54 2.37; Ti -3.38 -0.59 0.00; Ti -2.02 -1.46 2.36; Ti -2.02 -1.46 -2.37; Ti 2.39 1.05 -2.31; Ti 2.39 1.05 2.31"}, "the highest saddle, in r²SCAN": {"on a hop in which": "the guest moves 2.07 Å, an atom of Ti moves 1.63 Å and an atom of Ti moves 1.36 Å", "guest's nearest atoms' distances, Å": {"Ti": [2.36, 2.36, 2.48, 2.6, 2.68, 2.79, 2.9, 2.9]}, "guest's moment, μB": 0.0, "relaxation volume, Å³": 19.5, "atoms around the guest (x y z from it, Å)": "Ti 0.93 -2.06 -0.69; Ti -1.31 1.84 -0.68; Ti 1.02 0.59 2.19; Ti -2.22 -1.27 -0.46; Ti 2.30 1.33 -0.34; Ti 0.83 0.48 -2.62; Ti -0.68 -2.06 1.92; Ti -2.12 0.45 1.92"}, "path": {"about": "Energies here are r²SCAN's with the quicker settings, over form A, which is the lowest with the final ones. These hops can be repeated without end, and each round advances the guest by 2.54 Å along [1 -1 0] on average.", "forms": {"A": {"energy, eV": 0.0, "form": "The guest lies off the sites, 0.84 Å from the nearest. Empty or shared site: Ti (0.8 Å from the guest). An atom of Ti (2.3 Å from the guest) lies off the sites, 2.11 Å from an atom of Ti."}, "B": {"energy, eV": 0.15, "form": "The guest lies off the sites, 1.03 Å from the nearest. Empty or shared sites: Ti (1.0 Å from the guest), Ti (3.8 Å from the guest). An atom of Ti (2.3 Å from the guest) lies off the sites, 2.33 Å from an atom of Ti. An atom of Ti (4.5 Å from the guest) lies off the sites, 2.33 Å from an atom of Ti."}}, "hops": [{"from": "A", "to": "A", "in which": "the guest moves 2.07 Å, an atom of Ti moves 1.63 Å and an atom of Ti moves 1.36 Å", "top, eV": 0.39}, {"from": "A", "to": "B", "in which": "an atom of Ti moves 1.33 Å", "top, eV": 0.26}, {"from": "B", "to": "B", "in which": "an atom of Ti moves 0.69 Å", "top, eV": 0.19}, {"from": "B", "to": "A", "in which": "an atom of Ti moves 1.33 Å", "top, eV": 0.26}]}, "notes_on_the_results": {"doubts": ["The search stopped with hops still untried that might give a lower path."]}, "run_times": ["r²SCAN relaxation of the perfect supercell, in our DFT code (96 atoms): 96 s on 16 vCPUs (AMD EPYC).", "r²SCAN single points at the full cutoff, on the fine mesh with a search for lower electronic states, and on the coarse mesh, in our DFT code, 7 runs (96 to 97 atoms): 514 to 3,380 s each on 16 vCPUs (AMD EPYC, AMD EPYC 9755, Intel Xeon).", "single points in PBEsol, RPBE, optB86b-vdW, in our DFT code, 2 runs (96 to 97 atoms): 118 to 3,298 s each on 8 vCPUs (AMD EPYC, AMD EPYC 9755).", "relaxations of a reference crystal or molecule in each functional, in our DFT code, 4 runs (1 to 2 atoms): 6 to 12 s each on 8 vCPUs (AMD EPYC, Intel Xeon).", "a search for forms and paths with the learned potential PET-OMat-S 1.0, which only proposes structures (97 atoms): 288 s on 8 vCPUs (AMD EPYC).", "a stretch of the search for the lowest path, which is many r²SCAN relaxations and elastic bands, in our DFT code, 7 runs (97 atoms): 2 to 4,021 s each on 16 vCPUs (AMD EPYC, AMD EPYC 9755, Intel Xeon)."]}